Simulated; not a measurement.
{"formula": "SrMgAu2", "space_group": "Pnma", "property": "relaxed structure and formation energy", "method": {"name": "r²SCAN", "program": "dft", "known_error": "On alloys and other crystals with few anions or none in our tests, it missed measured formation enthalpies by 0.05 eV per atom and volumes by 1.5% on average. Its competing phases and elements may have used any of our builds. Put on one zero, their energies agreed within 0.13 meV per atom in nine of ten, but about one magnetic run in fifty ended in another state."}, "notes": ["A learned potential took the relaxation's first steps, and DFT finished it. No distortion of lower symmetry was looked for, except any that an order of spins or orbitals brings, so the crystal may be unstable against one.", "The values with spin–orbit coupling rest on a further run, with no atom moved. All the others leave it out.", "The hull is built from a list of measured and predicted phases of these elements, in the same method. Most of those were relaxed by a learned potential and then loosely by DFT, which in a few left the potential's cell as it was.", "In our tests the cohesive energies of 22 transition metals missed by 0.4 eV per atom on average, and a compound carries its elements' errors in proportion.", "The states at the Fermi level are averaged over about 0.1 eV.", "A label such as Au1 counts that element's sites, in the structure's order.", "The formation energy is relative to fcc Sr (ferromagnetic in r²SCAN, unlike the real metal; the moments lower that metal by about 8 meV per Sr atom), hcp Mg and fcc Au."], "caution": "Some of these results are doubtful; see the notes after them.", "values": {"formation_energy_eV_per_atom": -0.725, "energy_above_hull_meV_per_atom": 0, "cohesive_energy_eV_per_atom": 3.31, "band_gap_eV": 0.0, "states_at_fermi_level_per_eV_per_atom": 0.43, "unenhanced_sommerfeld_coefficient_mJ_per_K2_per_mol_of_atoms": 1.0, "density_g_per_cm3": 8.55, "volume_Å3_per_atom": 24.57, "magnetic_order": "none", "formation_energy_with_spin_orbit_eV_per_atom": -0.729, "band_gap_with_spin_orbit_eV": 0.0, "states_at_fermi_level_with_spin_orbit_per_eV_per_atom": 0.42, "dimensions_of_bonding": 3, "is_polar": false, "nearest_neighbours_Å": {"Mg–Au": 2.69, "Sr–Au": 3.27}, "neighbours": {"Sr": "9 Au at 3.27 to 3.53 Å and 5 Mg (1 at 3.70, 2 at 3.75 and 2 at 3.78 Å)", "Mg": "5 Au (2 at 2.69 and 3 at 2.79 Å), 2 Mg at 3.21 Å and 5 Sr (1 at 3.70, 2 at 3.75 and 2 at 3.78 Å)", "Au1": "2 Mg at 2.69 and 2.79 Å, 2 Au at 2.83 Å and 5 Sr (2 at 3.27, 2 at 3.41 and 1 at 3.53 Å)", "Au2": "3 Mg (1 at 2.69 and 2 at 2.79 Å), 2 Au at 2.83 Å and 4 Sr (1 at 3.30, 2 at 3.32 and 1 at 3.49 Å)"}, "lowest_mixture_of_other_formulas": [{"formula": "MgAu", "space_group": "Pm-3m", "share_of_atoms": 0.5, "formation_energy_eV_per_atom": -0.61, "structure_is_from": "the Materials Project"}, {"formula": "SrAu", "space_group": "P2_1/m", "share_of_atoms": 0.5, "formation_energy_eV_per_atom": -0.822, "structure_is_from": "the Materials Project"}], "energy_above_that_mixture_meV_per_atom": -9}, "structure": {"cell": {"a": 7.96, "b": 4.519, "c": 10.93}, "sites": [["Sr", "4c", 0.1492, 0.25, 0.1391], ["Mg", "4c", 0.4738, 0.25, 0.8974], ["Au", "4c", 0.1414, 0.25, 0.8161], ["Au", "4c", 0.2238, 0.25, 0.4365]], "relaxed_in": "r²SCAN", "before_relaxation": {"source": "a guess, made by putting other elements into another crystal's structure, and relaxing or resizing it with learned potentials", "space_group": "Pnma", "cell": {"a": 7.973, "b": 4.534, "c": 10.93}, "sites": [["Sr", "4c", 0.1484, 0.25, 0.1381], ["Mg", "4c", 0.4742, 0.25, 0.8974], ["Au", "4c", 0.1426, 0.25, 0.815], ["Au", "4c", 0.2217, 0.25, 0.4342]]}}, "notes_on_the_results": {"notes": ["Learned potentials relaxed some other structures of this formula and put them higher, and DFT didn't calculate them, so one may still be lower. The nearest is in space group R-3m, and is estimated to lie about 10 meV per atom higher.", "The relaxed crystal is itself among the listed phases, one built by analogy with a form of SrAu₂Cd.", "No lower state came from starting with parallel spins."]}, "run_times": {"relaxation_and_ground_state": ["The learned potential PET-MAD, first guess at the structure, which DFT may not use (16 atoms): 13 s on 4 vCPUs (AMD EPYC).", "r²SCAN single point, 2 runs (16 atoms): 23 s (96 k-points, light settings) and 41 s (45 k-points, spin-polarised) on 4 vCPUs (Intel Xeon).", "r²SCAN single point, 3 runs (16 atoms): from 16 s to 19 s (both of those: 96 k-points, spin-polarised, light settings) on 16 vCPUs (Intel Xeon), summing to 52 s.", "r²SCAN relaxation, 2 runs (16 atoms): 22 s (96 k-points, 5 steps) and 28 s (240 k-points, 4 steps) on 16 vCPUs (Intel Xeon).", "r²SCAN single point with band energies (16 atoms, 120 k-points, bands at 126 k-points): 36 s on 16 vCPUs (Intel Xeon).", "r²SCAN single point with density of states (16 atoms, 72 k-points, 576-point k-mesh for the density of states): 32 s on 16 vCPUs (Intel Xeon).", "r²SCAN+SOC single point with density of states (16 atoms, 72 k-points, 576-point k-mesh for the density of states): 2.4 min on 16 vCPUs (Intel Xeon).", "Together these used 89 vCPU-minutes."]}}